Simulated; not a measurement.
{"formula": "YSc3O6", "space_group": "Ia-3", "property": "point defect", "of": {"defect": "Y on Sc's site"}, "method": {"name": "HSE06 supercell at one k-point, with the atoms relaxed from where r²SCAN left them after a search in PBEsol, and corrected for its size, with r²SCAN's changes of energy in a larger supercell of 160 atoms", "program": "VASP 6.6.1, with our DFT code for the band gap and the permittivities, and pydefect 0.10.1 for the correction", "known_error": "This sort of defect wasn't checked systematically, but donors' levels deeper than 0.1 eV were 0.3 eV from measured ones on average, and anion vacancies' 0.5 eV; those tests had no larger supercell and no relaxation in the hybrid."}, "notes": ["An electron that might trap itself beside it wasn't sought.", "The remaining notes are on the crystal's structure and ground state.", "The gap in r²SCAN is typically 20 to 30% too narrow, by our tests."], "caution": "Some of these results are doubtful; see the notes after them.", "structure": {"cell": {"a": 10.032}, "sites": [["Y", "8a", 0, 0, 0], ["Sc", "24d", 0.2804, 0, 0.25], ["O", "48e", 0.1022, 0.1484, 0.6318]], "relaxed_in": "r²SCAN", "starting_structure": "an ordered model of a disordered alloy, made by putting other elements into a structure from the Materials Project or the Crystallography Open Database and relaxing it with the learned potential PET-OMat"}, "values": {"stable_charges": null, "transition_levels": null}, "ground_state": {"method": "r²SCAN", "program": "our DFT code", "energy_above_hull_meV_per_atom": 33, "magnetic_order": "none"}, "notes_on_the_results": {"notes": ["Charges from +2 to −2 were calculated, in a supercell of 80 atoms whose images lie 10.0 Å apart. There, at one mean-value k-point, away from Γ, VASP relaxed 27 defect structures with PBEsol, and then, with r²SCAN, the best at each charge that the defect held. A relaxation stops, often at its first step in the second functional, once it is predicted to gain under 4 meV more in the first or 8 meV in the second, and that gain is counted. One that runs out of steps may have up to 50 meV left. The size correction (after Kumagai and Oba) uses a static permittivity of 17.1.", "VASP then relaxed the perfect cell and three of the defect's structures in HSE06, on the same lattice. The perfect cell's atoms moved by up to 0.01 Å, which gained 0.01 eV, and the defect's structures were given the same moves beforehand. The valence-band top is the perfect cell's highest level, moved by r²SCAN's step from its k-point to the true top. The gap of 5.43 eV is HSE06's by our DFT code on r²SCAN's structure, plus the 0.02 eV by which relaxing widened it at the cell's k-point.", "With r²SCAN, VASP also relaxed the states that are stable or nearly so in a larger supercell, of 160 atoms whose images lie 14.2 Å apart, and corrected them likewise. That changed their energies by +0.06 eV at +2, 0.00 eV at +1 and −0.01 eV at 0. HSE06 wasn't run in that cell, and its energies at those charges are given the same changes.", "Its levels in HSE06 aren't settled, since the study in r²SCAN, with self-interaction taken out, traps a hole on it, and the hybrid binds it less than that study does, and by under 0.6 eV if at all, starting from a structure from that study.", "Counting from the valence-band top, the study from r²SCAN's energies, in HSE06's gap of 5.41 eV on r²SCAN's structure, has (+1/0) at 0.52 eV. That study's energy at a charge of +1 isn't plain r²SCAN's, whose self-interaction tends to spread a carrier. The trapped hole's energy is taken from its orbital, as calculated in the same structure without that carrier. Not all of that study's levels are settled.", "These further numbers aren't settled. By HSE06's own states, at +2, +1 and 0, the metastable (+1/0) lies 0.27 eV above the valence-band top, and (+2/0) lies 0.38 eV above the valence-band top."]}, "run_times": {"this_property": ["Our DFT code, r²SCAN single point (40 atoms, 3×3×3 k-mesh): 6 s on 16 vCPUs (AMD EPYC).", "Our DFT code, HSE06 single point with band energies (40 atoms, 3×3×3 k-mesh, bands at 4 k-points): 2.9 min on 16 vCPUs (AMD EPYC).", "Our DFT code, r²SCAN single point with band energies (40 atoms, 32 k-points, bands at 4 k-points): 40 s on 4 vCPUs (Intel Xeon Platinum 8259CL).", "Our DFT code, r²SCAN DFPT Γ-point phonons, permittivity and Born charges with their ground state (40 atoms, 3×3×3 k-mesh, further k-points of its own for the field's response): 1.7 min on 16 vCPUs (AMD EPYC).", "pydefect, finite-size charge corrections, 35 runs: 2 to 4 s each on 4 vCPUs (AMD EPYC), summing to 1.7 min.", "Its runs, timed or not, include those on the perfect crystal, and the semilocal search for the defect's structures."]}}